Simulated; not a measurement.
{"formula": "Si3N4", "space_group": "P6_3/m", "property": "point defect", "of": {"defect": "Cd on Si's site"}, "method": {"name": "HSE06 supercell at one k-point, with the atoms relaxed from where r²SCAN left them after a search in PBEsol, and corrected for its size, with r²SCAN's changes of energy in a larger supercell of 168 atoms", "program": "VASP 6.6.1, with our DFT code for the band gap and the permittivities, and pydefect 0.10.1 for the correction", "known_error": "This sort of defect wasn't checked systematically, but donors' levels deeper than 0.1 eV were 0.3 eV from measured ones on average, and anion vacancies' 0.5 eV; those tests had no larger supercell and no relaxation in the hybrid. This method failed a later check on impurities of many sorts, though it would have passed without the cases in Ge. It missed 11 of 52 measured levels, and we allowed at most a fifth. With each missed one put at a band edge, it was off by 17% of the gap on average, and a guess of mid-gap by 24%. That leaves out 54 more, which it hadn't settled or hadn't been run for. Of the 33 in hosts other than Ge it missed 2, and was off by 9%, against that guess's 24%."}, "notes": ["No charge more negative than −2 was calculated, so any level at which this Cd takes electrons into its own s shell is missing. Each charge's spin was chosen at a k-point that splits degenerate levels, and in PBEsol unless another came close there, so a higher one may be the true one. Only the nearest neighbours are listed, so longer bonds may be left out.", "The remaining notes are on the crystal's structure and ground state.", "The gap in r²SCAN is typically 20 to 30% too narrow, by our tests."], "caution": "Some of these results are doubtful; see the notes after them.", "structure": {"cell": {"a": 7.606, "c": 2.906}, "sites": [["Si", "6h", 0.1755, 0.4061, 0.25], ["N", "2c", "1/3", "2/3", 0.25], ["N", "6h", 0.3303, 0.2991, 0.25]], "relaxed_in": "r²SCAN", "starting_structure": "a measured one from the Crystallography Open Database"}, "values": {"host_band_gap_eV": 5.77, "stable_charges": [0, -1, -2], "further_charges_may_be_stable": true, "transition_levels": [{"charges": "0/-1", "above_valence_band_eV": 0.78, "below_conduction_band_eV": 4.99}, {"charges": "-1/-2", "above_valence_band_eV": 1.48, "below_conduction_band_eV": 4.29}], "capture_of_a_carrier": {"charge_before": -1, "captures": "electron", "zero_phonon_line_eV": 4.29, "relaxation_energy_eV": 0.9, "mean_phonon_energy_meV": 94, "huang_rhys_factor": 9.5, "classical_barrier_to_nonradiative_capture_eV": 3.22, "emission_peak_if_radiative_eV": 3.4, "emission_width_at_300_K_eV": 0.7}}, "ground_state": {"method": "r²SCAN", "program": "our DFT code", "energy_above_hull_meV_per_atom": 0, "magnetic_order": "none"}, "notes_on_the_results": {"notes": ["Charges from +2 to −2 were calculated, in a supercell of 84 atoms whose images lie 9.6 Å apart. There, at one mean-value k-point, away from Γ, VASP relaxed 32 defect structures with PBEsol, and then, with r²SCAN, the best at each charge that the defect held. A relaxation stops, often at its first step in the second functional, once it is predicted to gain under 4 meV more in the first or 8 meV in the second, and that gain is counted. One that runs out of steps may have up to 50 meV left. The size correction (after Kumagai and Oba) uses a static permittivity of 7.7.", "VASP then relaxed the perfect cell and five of the defect's structures in HSE06, on the same lattice. The perfect cell's atoms hardly moved. The valence-band top is the perfect cell's highest level, moved by r²SCAN's step from its k-point to the true top, and the gap of 5.8 eV is HSE06's by our DFT code.", "With r²SCAN, VASP also relaxed the states that are stable or nearly so in a larger supercell, of 168 atoms whose images lie 13.2 Å apart, and corrected them likewise. That changed their energies by −0.05 eV at +1, −0.06 eV at 0, −0.02 eV at −1 and −0.04 eV at −2. HSE06 wasn't run in that cell, and its energies at those charges are given the same changes.", "As the Fermi level rises through the gap, the defect's charge goes from 0 to −1, then −2. (0/−1) lies 0.78 eV above the valence-band top and 4.99 eV below the conduction-band bottom. (−1/−2) lies 1.48 eV above the valence-band top and 4.29 eV below the conduction-band bottom. No positive state was found to be stable in the gap (though the crossing (+1/0) lies only 0.32 eV inside the valence band).", "Counting from the valence-band top, the study from r²SCAN's energies, in the same gap, has (0/−1) at 1.05 eV; (−1/−2) at 1.67 eV.", "At a charge of −2, it has 4 N at 2.07 Å, where Si had 4 N at 1.73 Å. At a charge of −1, with one unpaired electron and 70% of the atoms' spin on one N, it has 4 N at 2.05 to 2.14 Å, where Si had 4 N at 1.73 Å. At a charge of 0, with two unpaired electrons and 66% of the atoms' spin on two N, it has 4 N at 2.03 to 2.13 Å, where Si had 4 N at 1.73 Å.", "The defect's own relaxation in HSE06 gained 0.04 eV at +2, 0.20 eV at +1, 0.06 eV at 0, 0.01 eV at −1 and 0.01 eV at −2.", "At a charge of −1 the defect can capture an electron from the conduction-band bottom, which frees 4.29 eV. The atoms then move, by 1.2 amu^½ Å in mass-weighted distance, and give 0.90 eV to phonons, so the emission peaks at 3.40 eV. Of that relaxation, 0.26 eV is the correction for the cell's size, mostly for the ions' polarisation beyond it. The motion and its forces are only those within the cell. By the forces that set off that motion, the phonons' mean energy is 94 meV, and so the Huang–Rhys factor is 9.5. That makes the band 0.68 eV wide at half its height in the cold, and 0.70 eV at 300 K. The two states' parabolas cross 3.2 eV up, which is the classical barrier to capture without light. Any error in HSE06's gap passes into these energies. Stiff modes rule the phonons' mean energy, so the Huang–Rhys factor is a lower bound. In our one test, HSE06 put the emission of C in GaN 0.6 eV too low.", "HSE06 often makes so wide a gap too narrow, by a few tenths of an eV or, in the widest, by over 2 eV, so levels may lie further from one edge or both than is given, and one just inside the true gap may be missed.", "The functionals r²SCAN, HSE06 and DD-RSH-CAM agree that this defect can turn negative (an acceptor level), but not on whether it can also turn positive (a donor level): in r²SCAN and HSE06 it is stable at a charge of 0, −1 and −2; in DD-RSH-CAM at +1, 0, −1 and −2. A level counts here however deep it is, and needn't dope the crystal. Further charges may be stable in each. Of the levels that can be compared, (0/−1) differs most: r²SCAN, HSE06 and DD-RSH-CAM put it 18%, 14% and 22% of the way up their gaps, and differ by 8% of the gap. These results aren't independent: each hybrid starts from r²SCAN's structures and spins and tries no other charge, and r²SCAN takes HSE06's band edges.", "Across a series of dopants on Si's site in this crystal, r²SCAN, HSE06 and DD-RSH-CAM mostly agree on the trend of the levels that all three give as values. Among 17 dopants, 121 pairs of those levels have the same charges and lie at least 5% of the gap apart in some functional, and all three put 120 of these pairs in the same order. That leaves out any level that one of them doesn't settle, on which they may agree less. On whether a dopant can turn positive, negative, both or neither anywhere in the gap, they agree for 11 of the 12 whose stable charges all three give."]}, "run_times": {"this_property": ["Our DFT code, r²SCAN single point (14 atoms, 72 k-points): 5 s on 4 vCPUs (AMD EPYC).", "Our DFT code, HSE06 single point with band energies (14 atoms, 63 k-points, bands at 6 k-points): 34 s on 16 vCPUs (AMD EPYC).", "Our DFT code, r²SCAN single point with band energies (14 atoms, 160 k-points, bands at 4 k-points): 6 s on 4 vCPUs (AMD EPYC).", "Our DFT code, r²SCAN DFPT Γ-point phonons, permittivity and Born charges with their ground state (14 atoms, 72 k-points, further k-points of its own for the field's response): 18 s on 16 vCPUs (AMD EPYC).", "pydefect, finite-size charge corrections, 36 runs: 2 to 4 s each on 4 vCPUs (AMD EPYC), summing to 1.7 min.", "Its runs, timed or not, include those on the perfect crystal, and the semilocal search for the defect's structures."]}}